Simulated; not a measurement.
{"formula": "BaCaGe", "space_group": "Pnma", "property": "quasiparticle band gap", "method": {"name": "G₀W₀ from r²SCAN, without phonons or spin–orbit coupling, but for the values that name the coupling", "program": "dft", "known_error": "In our tests on 44 semiconductors without heavy atoms, none an oxide, G₀W₀ from r²SCAN missed the measured band gap by 0.15 eV on average, and was more often too wide."}, "notes": ["For the gap with spin–orbit coupling, each band edge is moved as the coupling moves it in r²SCAN.", "The DFT code gives the quasiparticle levels, and our own scripts extrapolate them in plane waves and k-points and interpolate them onto a denser mesh of k-points.", "Coordinates of k are in the reciprocal axes of the conventional cell."], "caution": "Some of these results are doubtful; see the notes after them.", "structure": {"cell": {"a": 8.599, "b": 5.093, "c": 9.133}, "sites": [["Ba", "4c", 0.0276, 0.25, 0.1766], ["Ca", "4c", 0.1417, 0.25, 0.5759], ["Ge", "4c", 0.2825, 0.25, 0.8931]], "relaxed_in": "r²SCAN", "starting_structure": "a calculated one from the Materials Project"}, "values": {"band_gap_eV": 0.76, "gap_type": "direct, or nearly so", "valence_top_at": "Γ", "conduction_bottom_at": "Γ", "least_direct_gap_eV": 0.76, "numerical_error_eV": 0.06, "quasiparticle_weight_at_valence_top": 0.72, "quasiparticle_weight_at_conduction_bottom": 0.73, "gap_between_the_same_states_in_r²SCAN_eV": 0.47, "gap_between_the_same_states_with_bare_exchange_eV": 4.7, "band_gap_with_spin_orbit_eV": 0.75, "least_direct_gap_with_spin_orbit_eV": 0.75}, "ground_state": {"method": "r²SCAN", "program": "dft", "energy_above_hull_meV_per_atom": 0, "band_gap_eV": 0.47, "magnetic_order": "none"}, "notes_on_the_results": {"notes": ["Other k-points, in another valley or along a flat band, lie so near an edge in energy that whether the gap is direct is too close to tell. Taken at face value, the valence band is 0.05 eV lower at a point near k = (0.1, 0.08, 0.4) than at Γ.", "On 40 k-points, with the screening and the empty bands cut off at 100 eV, G₀W₀'s gap is an unconverged 0.67 eV. Extrapolating the mesh, from 16 and 40 points, changes that by +0.01 eV. Extrapolating the basis, by runs with harder PAW files and cutoffs of up to 260 eV on a coarser mesh, and by a remainder that is fitted to higher cutoffs in small cells, changes it by +0.08 eV. The numerical error is about ±0.06 eV, mostly from the basis.", "Spin–orbit coupling changes r²SCAN's gap by under 0.02 eV."]}, "run_times": {"this_property": ["G₀W₀@r²SCAN quasiparticle energies with their ground state, 2 runs (12 atoms): 33 s (16 k-points, 976 bands, 100 eV screening cutoff) and 2.4 min (2 k-points, 3,876 bands, 260 eV screening cutoff) on 16 vCPUs (AMD EPYC).", "G₀W₀@r²SCAN quasiparticle energies with their ground state (12 atoms, 40 k-points, 976 bands, 100 eV screening cutoff): 27 s on 60 vCPUs (AMD EPYC).", "G₀W₀@r²SCAN quasiparticle energies with their ground state, 3 runs (12 atoms, 2 k-points): from 17 s (976 bands, 100 eV screening cutoff) to 93 s (1,993 bands, 165 eV screening cutoff) on 4 vCPUs (AMD EPYC), summing to 2.5 min.", "r²SCAN single point with band energies (12 atoms, 60 k-points, bands at 12 k-points): 17 s on 4 vCPUs (Intel Xeon 6975P-C).", "r²SCAN+SOC single point with band energies (12 atoms, 54 k-points, with a search for the band edges over many further k-points): 22 s on 16 vCPUs (AMD EPYC).", "Together these used 91 vCPU-minutes."]}}